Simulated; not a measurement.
{"formula": "Rb2SnBr6", "space_group": "I4/m", "property": "effective masses", "method": {"name": "r²SCAN+rVV10 without spin–orbit coupling or phonons, as the bare bands' conductivity masses, averaged over each edge's carriers at 300 K", "program": "The DFT code and BoltzTraP2 26.3.1", "known_error": "In our tests against HSE06 with spin–orbit coupling, r²SCAN's mean masses were 8% off for the electrons of 12 semiconductors and 13% off for the holes of nine, which were mostly too light."}, "notes": ["A carrier's mass is the harmonic mean over directions.", "The distance to the next band is the least at one k-point, among the states within 0.1 eV of the edge.", "Spin–orbit coupling on its heavy atoms can change the masses markedly.", "Coordinates of k are in the reciprocal axes of the conventional cell.", "The remaining notes are on the crystal's structure and ground state.", "The gap of a halide in r²SCAN+rVV10 is typically 25 to 35% too narrow, by our tests."], "values": {"electron_mass_mₑ": 0.37, "electron_masses_by_direction_mₑ": {"in the ab plane": 0.37, "along c": 0.36}, "electron_density_of_states_mass_mₑ": 0.36, "effective_density_of_conduction_states_at_300_K_per_cm3": 5.4e+18, "conduction_bottom_at": "Γ", "distance_to_the_next_conduction_band_eV": 3.7, "hole_mass_mₑ": 1.6, "hole_masses_by_direction_mₑ": {"in the ab plane": 1.5, "along c": 1.7}, "hole_density_of_states_mass_mₑ": 5.9, "effective_density_of_valence_states_at_300_K_per_cm3": 3.6e+20, "valence_top_at": "zone-boundary point k = (0, 0, 1)", "distance_to_the_next_valence_band_eV": 0.0}, "structure": {"cell": {"a": 7.461, "c": 10.667}, "sites": [["Rb", "4d", 0, 0.5, 0.25], ["Sn", "2a", 0, 0, 0], ["Br", "4e", 0, 0, 0.2454], ["Br", "8h", 0.2314, 0.263, 0]], "relaxed_in": "r²SCAN+rVV10", "starting_structure": "a calculated one from the Open Quantum Materials Database"}, "ground_state": {"method": "r²SCAN+rVV10", "program": "dft", "energy_above_hull_meV_per_atom": 0, "magnetic_order": "none"}, "notes_on_the_results": {"notes": ["The valence band comes within 0.02 eV of its top at Γ too."]}, "run_times": {"this_property": ["r²SCAN+rVV10 single point with band energies, 3 runs (9 atoms, 3×3×3 k-mesh): from 7 s (bands at 1 k-point) to 11 s (bands at 23 k-points) on 4 vCPUs (Intel Xeon), summing to 28 s.", "r²SCAN+rVV10 single point with band energies, 4 runs (9 atoms, 3×3×3 k-mesh): from 8 s (bands at 320 k-points) to 15 s (bands at 256 k-points) on 16 vCPUs (Intel Xeon), summing to 45 s.", "BoltzTraP2, band interpolation and Boltzmann transport (9 atoms, 6 bands, 510 irreducible k-points): 23 s on 4 vCPUs (AMD EPYC).", "Together these used 15 vCPU-minutes."]}}